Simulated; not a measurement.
{"formula": "SbOF3", "space_group": "P-1", "property": "point defect", "of": {"defect": "Sb vacancy", "site_is_one_of": [["Sb", "2i", 0.0284, 0.0281, 0.2103], ["Sb", "2i", 0.0877, 0.3159, 0.5736]]}, "method": {"name": "r²SCAN+rVV10 supercell at one k-point, searched from several starting structures in PBEsol, corrected for its size, and set against HSE06's band edges", "program": "VASP 6.6.1, with our DFT code for the band edges and the permittivity, and pydefect 0.10.1 for the correction"}, "notes": ["Charges from +3 to −5 were calculated, in a supercell of 60 atoms whose images lie 9.6 Å apart. There, at one mean-value k-point, away from Γ, VASP relaxed 86 defect structures with PBEsol, and then, with r²SCAN+rVV10, the best at each charge that the defect held. A relaxation stops, often at its first step in the second functional, once it is predicted to gain under 4 meV more in the first or 8 meV in the second, and that gain is counted. One that runs out of steps may have up to 50 meV left. The size correction (after Kumagai and Oba) uses a static permittivity of 2.9 to 7.2 by axis.", "Each charge's spin was chosen at a k-point that splits degenerate levels, and in PBEsol unless another came close there, so a higher one may be the true one. Only the nearest neighbours are listed, so longer bonds may be left out.", "The remaining notes are on the crystal's structure and ground state.", "The gap of a halide in r²SCAN+rVV10 is typically 25 to 35% too narrow, by our tests."], "caution": "Some of these results are doubtful; see the notes after them.", "structure": {"cell": {"a": 5.428, "b": 7.787, "c": 8.277, "alpha": 95.44, "beta": 115.02, "gamma": 100.42}, "sites": [["Sb", "2i", 0.0284, 0.0281, 0.2103], ["Sb", "2i", 0.0877, 0.3159, 0.5736], ["O", "2i", 0.0314, 0.7688, 0.6785], ["O", "2i", 0.1288, 0.8903, 0.3969], ["F", "2i", 0.0641, 0.8587, 0.0159], ["F", "2i", 0.184, 0.4475, 0.8003], ["F", "2i", 0.2336, 0.559, 0.5192], ["F", "2i", 0.3437, 0.1038, 0.9061], ["F", "2i", 0.4011, 0.1293, 0.2699], ["F", "2i", 0.4458, 0.2766, 0.6463]], "relaxed_in": "r²SCAN+rVV10", "starting_structure": "a calculated one from the Alexandria database"}, "values": {"stable_charges": null, "transition_levels": null, "formation_energy_with_fermi_level_at_valence_band_top_eV": null, "formation_energy_with_fermi_level_in_mid_gap_eV": null}, "ground_state": {"method": "r²SCAN+rVV10", "program": "our DFT code", "energy_above_hull_meV_per_atom": 33, "magnetic_order": "none"}, "notes_on_the_results": {"notes": ["The band edges are HSE06's, by our DFT code, 4.9 eV apart. Aligned by the mean electrostatic potential, HSE06's valence-band top lies 0.96 eV below r²SCAN+rVV10's, and its conduction-band bottom 0.39 eV above r²SCAN+rVV10's, whose gap is 3.55 eV with the supercell's settings. These values leave out spin–orbit coupling, which hardly changes the ground state's gap. Unless it is said below, a deep level stays put while those edges move, so its depth changes by that edge's shift.", "The defect's levels aren't settled, since at a charge of −3 a run didn't finish or didn't settle, and at a charge of +3 and +2 the whole cell rearranged. Started from the same rearrangement, the perfect supercell gains nothing that matters in PBEsol, so the rearrangement is the defect's own, and reaches too far for this cell.", "The study goes on without counting those runs of the defect, so none of the numbers below is settled. That leaves no calculated state at a charge of +3, though one there may be stable. It may lie far lower, so any formation energy below may be far too high, and any charge beyond those that were calculated is a guess. As the Fermi level rises through the gap, the defect's charge goes from +1 to 0, then −1, then −2, then −4. (+1/0) lies 0.27 eV above the valence-band top and 4.63 eV below the conduction-band bottom. (0/−1) lies 3.75 eV above the valence-band top and 1.15 eV below the conduction-band bottom. (−1/−2) lies 4.09 eV above the valence-band top and 0.81 eV below the conduction-band bottom. (−2/−4) lies 4.30 eV above the valence-band top and 0.59 eV below the conduction-band bottom. It takes more than one electron at once (negative U), and there the charge −3 lies 0.42 eV higher.", "At a charge of −4, with one unpaired electron and 83% of the atoms' spin on one O, one F atom nearby moves 1.4 Å, and then has 1 Sb at 1.88 Å, while one other F atom moves 0.8 Å towards the site. At a charge of −2, with one unpaired electron and 89% of the atoms' spin on two O, one F atom nearby moves 3.0 Å, and then has 1 Sb at 1.88 Å, while 2 other F atoms move 1.7 to 2.9 Å, and two O have formed a bond of 1.30 Å. At a charge of −1, with two unpaired electrons and 97% of the atoms' spin on two O, one F atom nearby moves 2.7 Å, into the empty site, and then has 1 Sb at 1.85 Å, while one other F atom moves 1.9 Å, and two O have formed a bond of 1.21 Å. At a charge of 0, with one unpaired electron and 90% of the atoms' spin on two O, one O atom nearby moves 4.5 Å, into the empty site, and then has 1 O at 1.16 Å, while one other O atom moves 2.9 Å away from the site. At a charge of +1, one O atom nearby moves 3.2 Å, into the empty site, and then has 1 O at 1.15 Å, while one other O atom moves 2.2 Å away from the site.", "Formation energy, not settled: 2.87 eV with the Fermi level in mid-gap (2.60 eV at the valence-band top and −0.28 eV at the conduction-band bottom), with a chemical potential, counted from the element at 0 K, of −4.12 eV for Sb, in equilibrium with solid SbF₅ (structure by analogy), solid SbO₂F from our own calculations and solid Sb₇F₂₉ from the Materials Project. By these energies the crystal can't form from F₂ and O₂ at 1000 K and 1 bar (−1.09 eV for F and −1.10 eV for O), so, of the growths that its competing phases allow, the one that needs the least of those gases is taken, whether or not it is the best. Where the energy is below zero, the defect would form until it had moved the Fermi level. These energies put the crystal 33 meV per atom above its competing phases of other formulas, so it is taken as level with them, which narrows the chemical potentials' range or fixes them.", "At a charge of −1 the defect can capture a hole from the valence-band top, which frees 3.75 eV. Its luminescence isn't settled, since its levels aren't, so these numbers are only for information. The atoms then rearrange, by 26.6 amu^½ Å in mass-weighted distance, and give 2.21 eV to phonons, so the emission peaks at 1.54 eV. Of that relaxation, 0.37 eV is the correction for the cell's size, mostly for the ions' polarisation beyond it. The motion and its forces are only those within the cell. An atom moves by 1.5 Å or more, so that distance is too long if a like site lies nearer. By the forces that set off that motion, the phonons' mean energy is 34 meV, and so the Huang–Rhys factor is 65. That makes the band 0.64 eV wide at half its height in the cold, and 0.85 eV at 300 K. The two states' parabolas cross 0.27 eV up, which is the classical barrier to capture without light. Any error in HSE06's gap passes into these energies.", "At a charge of +3, +2, +1, −1 and −3 at least one starting structure didn't settle, or rearranged the whole cell, and is left out. It didn't settle on every site, so a lower one may have been missed. At a charge of −3 or above, the vacancy's holes can bond the anions around it in many ways. So further starting structures brought those anions together, or moved one towards the empty site. The most promising new structures, if any, were also relaxed in r²SCAN+rVV10, and count where it finds them clearly lower. A still lower one isn't ruled out. (+1/0) lies inside r²SCAN+rVV10's own valence band, and is in the gap only if it really stays put while that edge moves to HSE06's.", "These further numbers aren't settled. A state at a charge of +3 isn't counted, since the whole cell rearranged. If it is counted, then by r²SCAN+rVV10's own states, at +3, +2, +1, 0, −1, −2, −3, −4 and −5, the uncounted state at a charge of +3 misses being stable by 3.46 eV. A carrier in a wide orbital is counted from its band edge there, and moves with it from r²SCAN to HSE06. The energy of so spread a hole depends on the cell. At its one k-point, the perfect crystal's highest filled level lies 0.01 eV below the valence-band top.", "The remaining notes are on the crystal's structure and ground state.", "The crystal's relaxation moved far from the starting structure.", "Another structure of this formula, one built by analogy with a form of IOF₃, in space group P2_12_12_1, whose strongest bonds, judged by their lengths, form a three-dimensional network, lies 27 meV per atom below the crystal."], "on_the_method": {"known_error": "This sort of defect wasn't checked systematically, but donors' levels deeper than 0.1 eV were 0.4 eV from measured ones on average, and anion vacancies' 0.6 eV; formation energies were 0.5 eV off for Schottky and Frenkel pairs, nearly all in halides, and a like calculation of neutral oxygen vacancies was 0.8 eV off."}}, "run_times": {"this_property": ["Our DFT code, r²SCAN single point (20 atoms, 40 k-points): 17 s on 4 vCPUs (AMD EPYC).", "Our DFT code, r²SCAN single point (20 atoms, 140 k-points): 16 s on 16 vCPUs (AMD EPYC).", "Our DFT code, r²SCAN single point with band energies, 2 runs (20 atoms, 40 k-points): 8 s (bands at 14 k-points) and 24 s (bands at 128 k-points) on 16 vCPUs (AMD EPYC).", "Our DFT code, HSE06 single point with band energies (20 atoms, 18 k-points, bands at 1 k-point): 51 s on 16 vCPUs (AMD EPYC).", "Our DFT code, r²SCAN single point with band energies (20 atoms, 72 k-points, bands at 4 k-points): 8 s on 16 vCPUs (AMD EPYC).", "Our DFT code, r²SCAN DFPT Γ-point phonons, permittivity and Born charges with their ground state (20 atoms, 40 k-points, further k-points of its own for the field's response): 82 s on 16 vCPUs (Intel Xeon).", "pydefect, finite-size charge corrections, 101 runs: 1 to 4 s each on 4 vCPUs, summing to 3.4 min.", "Its runs, timed or not, include those on the perfect crystal, and any on an element, but not those behind its hull of competing phases."]}}